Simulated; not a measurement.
{"formula": "Sc3NiAl3Ge2", "space_group": "P-62m", "property": "surface energy and work function", "of": {"face": "(1 1 -2 0)", "terminations": ["Al, with 2 Sc at 0.20 Å beneath it as cut", "2 Al, with NiGe2 at 0.77 Å beneath it as cut"]}, "method": {"name": "r²SCAN on a slab", "program": "dft", "known_error": "In our r²SCAN tests, work functions were 0.2 eV too low on average and up to 0.7 (37 faces of 16 crystals), and five elements' mean surface energies within 21% of measurement; compounds' are untested."}, "notes": ["The slab has no spin, so any moment that Ni would take up at the face is left out.", "The surface stress is rough: in our test on one face of a metal, it went from 0.8 to 1.9 N/m with the mesh and the thickness.", "The slab's two sides differ, so its energy and stress are their means, and any pair of numbers is in the order of the terminations.", "The slab is bare and stoichiometric. A learned potential (PET-OMat) chose its cut and starting positions, from which r²SCAN relaxed it, with its middle held. A reconstruction may have been missed, and no other thickness was tried."], "structure": {"cell": {"a": 6.646, "c": 3.962}, "sites": [["Sc", "3f", 0.4048, 0, 0], ["Ni", "1a", 0, 0, 0], ["Al", "3g", 0.7669, 0, 0.5], ["Ge", "2d", "1/3", "2/3", 0.5]], "relaxed_in": "r²SCAN", "starting_structure": "a calculated one from the Open Quantum Materials Database", "slab": {"atoms": 36, "thickness_A": 13.3, "surface_cell": {"a": 3.96, "b": 11.51, "gamma": 90.0}}}, "values": {"mean_surface_energy_J_per_m2": 1.35, "work_function_eV": [3.2, 4.18], "mean_tensile_surface_stress_averaged_over_directions_N_per_m": 0.9, "outer_atoms_move_out_from_slab_middle_A": [{"Al": 0.02}, {"Al": -0.14}]}, "ground_state": {"method": "r²SCAN", "program": "dft", "energy_above_hull_meV_per_atom": 0, "magnetic_order": "none"}, "notes_on_the_results": {"notes": ["The cut breaks 21.9 Sc–Al (3.06 to 3.12 Å), 8.8 Al–Ge (2.61 Å), 8.8 Sc–Ge (2.83 Å), 8.8 Sc–Sc (3.50 Å) and 2.2 Sc–Ni (2.69 Å) bonds per nm², for the two new faces together."]}, "run_times": {"this_property": ["The learned potential PET-OMat, first guess at the structure, which DFT may not use (9 atoms): 7 s on 4 vCPUs (AMD EPYC).", "The learned potential PET-OMat, screening and relaxations of candidate slabs, 3 runs (at most 112 atoms): from 31 s (1 face) to 3.4 min (11 faces) on 16 vCPUs (AMD EPYC), summing to 5.1 min.", "r²SCAN relaxation in a fixed cell, 3 runs (cell with vacuum): from 22 s (27 atoms, 36 k-points, 4 steps) to 49 s (36 atoms, 40 k-points, 5 steps) on 16 vCPUs (AMD EPYC), summing to 1.8 min.", "r²SCAN single point, 3 runs (cell with vacuum): from 22 s (27 atoms, 81 k-points) to 36 s (36 atoms, 70 k-points) on 16 vCPUs (AMD EPYC), summing to 89 s.", "r²SCAN single point, 3 runs (9 atoms): from 25 s (1,377 k-points) to 1.8 min (1,400 k-points) on 4 vCPUs, summing to 3.6 min.", "Together these used 2.5 vCPU-hours.", "These runs were for 3 cuts of its faces together."]}}